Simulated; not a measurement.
{"material": "CuPd(110) on Pt₂Si(112) (ThH₂ structure)", "family": "metal films on silicides and a germanide", "design": {"metal": "CuPd(110)", "substrate": "Pt2Si(112)"}, "interface": "CuPd(110) on Pt₂Si(112) (ThH₂ structure)", "metal_structure": "caesium chloride", "model": "A clean film on a clean face, at 0 K. It is strained to a common cell with at least six of its atoms to a layer, and never to a smaller one or a multiple of that, even where the two lattices match, so it usually meets the face at many different sites. The work of adhesion is the work to part them, or twice the metal's surface energy if that is less. The contact angle follows from it by the Young–Dupré equation.", "method": "r²SCAN+rVV10 with PAW at 450 eV, in the DFT code. The learned potential PET-MAD searched for the face's reconstruction and the film's placing, and DFT relaxed the lowest that it found, with the ceramic's lower half held and the film's outer layers rigid. There is no dipole correction. Each material's crystal and surface energy, and an insulator's band edges, were calculated once beforehand, and aren't among this design's timed runs.", "check_against_measurements": {"summary": "No measurement of wetting was found for these crystals, so the values are unchecked. On insulating oxides and halides, the same method's changes were 0.73 J/m² off, against 0.84 for predicting none.", "properties": {}}, "known_limit": "The work to part is the strained film's, while the metal's surface energy is the unstrained one. The contact angle, the cap on the work of adhesion and any interface energy therefore mix the two, and may be biased where the strain changes the film's area by over 5%, as it does in this cell. The size of that bias wasn't calculated.", "warnings": ["The film is perfectly ordered, and none of its elements is let gather at a face. Its contact angle is only formal."], "caution": "Some of these results are doubtful; see the notes after them.", "work_of_adhesion_J_per_m2": 3.45, "work_to_part_J_per_m2": 3.45, "work_to_part_before_sides_relax_J_per_m2": 3.71, "work_to_part_by_PET_MAD_J_per_m2": 2.89, "given_back_as_sides_relax_J_per_m2": {"film": 0.2, "ceramic": 0.06}, "contact_angle_degrees": 40, "metal_surface_energy_J_per_m2": 1.95, "ceramic_surface_energy_mean_of_both_faces_J_per_m2": 1.81, "first_layer_above_highest_ceramic_atom_angstrom": 2.12, "first_layer_to_nearest_ceramic_atom": {"Cu–Si": {"least_angstrom": 2.49, "mean_angstrom": 3.2, "film_atoms": 6, "film_atoms_near_the_least": 2, "near_means_within_angstrom": 0.35}, "Cu–Pt": {"least_angstrom": 2.61, "mean_angstrom": 2.7, "film_atoms": 6, "film_atoms_near_the_least": 6, "near_means_within_angstrom": 0.35}, "Pd–Si": {"least_angstrom": 2.34, "mean_angstrom": 2.8, "film_atoms": 6, "film_atoms_near_the_least": 4, "near_means_within_angstrom": 0.35}, "Pd–Pt": {"least_angstrom": 2.74, "mean_angstrom": 2.76, "film_atoms": 6, "film_atoms_near_the_least": 6, "near_means_within_angstrom": 0.35}}, "in_the_top_angstrom_of_a_cell_of_the_bare_face": "1 Si and 2 Pt", "area_angstrom2": 67.9, "film_principal_strains": [-0.0304, -0.062], "angle_as_laid_between_film_shortest_in_plane_bond_and_face_shortest_repeat_degrees": 34.4, "k_mesh": [4, 3, 1], "crystals": ["Pt₂Si is indexed in I4/mmm, with a = 3.935 Å, c = 5.933 Å, as DFT relaxed it. It started from the Crystallography Open Database's entry 1539010, which PET-MAD relaxed first.", "CuPd is indexed in Pm-3m, with a = 2.966 Å, as DFT relaxed it. It started from the Crystallography Open Database's entry 9008813, which PET-MAD relaxed first."], "structure_relaxed_by_PET_MAD": {"cell_angstrom": [[-5.564, 4.067, 0.0], [-5.564, -8.134, 0.0], [0.0, 0.0, 27.894]], "elements": ["Si", "Si", "Si", "Pt", "Pt", "Pt", "Pt", "Pt", "Pt", "Si", "Si", "Si", "Pt", "Pt", "Pt", "Pt", "Pt", "Pt", "Si", "Si", "Si", "Pt", "Pt", "Pt", "Pt", "Pt", "Pt", "Pt", "Pt", "Pt", "Pt", "Pt", "Pt", "Si", "Si", "Si", "Pt", "Pt", "Pt", "Pt", "Pt", "Pt", "Si", "Si", "Si", "Pd", "Pd", "Pd", "Pd", "Pd", "Pd", "Cu", "Cu", "Cu", "Cu", "Cu", "Cu", "Pd", "Pd", "Pd", "Pd", "Pd", "Pd", "Cu", "Cu", "Cu", "Cu", "Cu", "Cu", "Pd", "Pd", "Pd", "Pd", "Pd", "Pd", "Cu", "Cu", "Cu", "Cu", "Cu", "Cu", "Pd", "Pd", "Pd", "Pd", "Pd", "Pd", "Cu", "Cu", "Cu", "Cu", "Cu", "Cu"], "positions_angstrom": [[-8.349, -1.645, 5.5], [-8.349, -5.712, 5.5], [-2.785, -1.645, 5.5], [-9.694, -3.678, 5.642], [-4.129, 0.389, 5.642], [-4.129, -3.678, 5.642], [-7.008, -3.678, 5.645], [-1.443, 0.389, 5.645], [-7.008, 0.389, 5.645], [-5.566, -3.677, 7.542], [-5.566, -7.744, 7.542], [-5.566, 0.39, 7.542], [-6.951, -1.644, 7.583], [-6.951, -5.711, 7.583], [-1.387, -1.644, 7.583], [-4.179, -5.71, 7.583], [-4.179, 2.424, 7.583], [-4.179, -1.644, 7.583], [-8.346, -1.643, 9.574], [-8.346, -5.71, 9.574], [-2.782, -1.643, 9.574], [-9.738, -3.676, 9.574], [-4.173, 0.391, 9.574], [-4.173, -3.676, 9.574], [-6.955, -3.676, 9.574], [-1.391, 0.391, 9.574], [-6.955, 0.391, 9.574], [-6.957, -1.639, 11.596], [-6.953, -5.699, 11.587], [-1.392, -1.653, 11.591], [-4.177, -5.718, 11.588], [-4.175, 2.423, 11.593], [-4.178, -1.629, 11.587], [-5.579, -3.672, 11.632], [-5.551, -7.742, 11.633], [-5.566, 0.394, 11.666], [-9.75, -3.73, 13.657], [-4.178, 0.463, 13.663], [-4.169, -3.676, 13.561], [-6.941, -3.618, 13.662], [-1.394, 0.399, 13.566], [-6.95, 0.328, 13.668], [-8.354, -1.664, 13.629], [-8.333, -5.679, 13.624], [-2.789, -1.635, 13.608], [-9.755, -1.559, 15.5], [-12.469, -5.637, 15.47], [-8.353, -3.663, 16.106], [-15.386, -5.775, 15.467], [-11.13, -7.729, 16.128], [-12.538, -1.724, 15.532], [-11.082, -3.671, 15.958], [-13.891, -7.707, 15.993], [-9.744, -5.71, 15.687], [-11.192, 0.389, 15.964], [-12.525, -9.754, 15.721], [-13.962, -3.71, 16.0], [-11.127, -1.602, 18.007], [-13.907, -5.672, 18.01], [-10.08, -4.188, 18.17], [-6.612, -3.071, 18.164], [-12.859, -8.26, 18.181], [-9.394, -7.138, 18.179], [-8.783, -2.036, 18.025], [-11.562, -6.1, 18.025], [-7.907, -5.223, 18.059], [-15.304, -7.701, 18.05], [-10.683, -9.298, 18.044], [-12.516, -3.633, 18.046], [-9.278, -0.925, 20.297], [-12.061, -4.992, 20.297], [-8.351, -3.637, 20.297], [-15.77, -6.348, 20.297], [-11.133, -7.704, 20.297], [-12.988, -2.281, 20.297], [-10.67, -2.959, 20.297], [-13.452, -7.026, 20.297], [-9.742, -5.67, 20.297], [-11.597, -0.248, 20.297], [-12.524, -9.737, 20.297], [-14.379, -4.314, 20.297], [-11.133, -1.603, 22.394], [-13.915, -5.67, 22.394], [-10.206, -4.315, 22.394], [-6.496, -2.959, 22.394], [-12.988, -8.382, 22.394], [-9.278, -7.026, 22.394], [-8.815, -2.281, 22.394], [-11.597, -6.348, 22.394], [-7.887, -4.992, 22.394], [-15.306, -7.704, 22.394], [-10.67, -9.059, 22.394], [-12.524, -3.637, 22.394]]}, "structure_relaxed_by_DFT": {"cell_angstrom": [[-5.564, 4.067, 0.0], [-5.564, -8.134, 0.0], [0.0, 0.0, 27.894]], "elements": ["Si", "Si", "Si", "Pt", "Pt", "Pt", "Pt", "Pt", "Pt", "Si", "Si", "Si", "Pt", "Pt", "Pt", "Pt", "Pt", "Pt", "Si", "Si", "Si", "Pt", "Pt", "Pt", "Pt", "Pt", "Pt", "Pt", "Pt", "Pt", "Pt", "Pt", "Pt", "Si", "Si", "Si", "Pt", "Pt", "Pt", "Pt", "Pt", "Pt", "Si", "Si", "Si", "Pd", "Pd", "Pd", "Pd", "Pd", "Pd", "Cu", "Cu", "Cu", "Cu", "Cu", "Cu", "Pd", "Pd", "Pd", "Pd", "Pd", "Pd", "Cu", "Cu", "Cu", "Cu", "Cu", "Cu", "Pd", "Pd", "Pd", "Pd", "Pd", "Pd", "Cu", "Cu", "Cu", "Cu", "Cu", "Cu", "Pd", "Pd", "Pd", "Pd", "Pd", "Pd", "Cu", "Cu", "Cu", "Cu", "Cu", "Cu"], "positions_angstrom": [[-8.349, -1.645, 5.5], [-8.349, -5.712, 5.5], [-2.785, -1.645, 5.5], [-9.694, -3.678, 5.642], [-4.129, 0.389, 5.642], [-4.129, -3.678, 5.642], [-7.008, -3.678, 5.645], [-1.443, 0.389, 5.645], [-7.008, 0.389, 5.645], [-5.566, -3.677, 7.542], [-5.566, -7.744, 7.542], [-5.566, 0.39, 7.542], [-6.951, -1.644, 7.583], [-6.951, -5.711, 7.583], [-1.387, -1.644, 7.583], [-4.179, -5.71, 7.583], [-4.179, 2.424, 7.583], [-4.179, -1.644, 7.583], [-8.346, -1.643, 9.574], [-8.346, -5.71, 9.574], [-2.782, -1.643, 9.574], [-9.738, -3.676, 9.574], [-4.173, 0.391, 9.574], [-4.173, -3.676, 9.574], [-6.955, -3.676, 9.574], [-1.391, 0.391, 9.574], [-6.955, 0.391, 9.574], [-6.955, -1.637, 11.568], [-6.956, -5.697, 11.576], [-1.393, -1.656, 11.577], [-4.178, -5.719, 11.576], [-4.179, 2.421, 11.568], [-4.178, -1.626, 11.574], [-5.576, -3.673, 11.601], [-5.559, -7.744, 11.602], [-5.567, 0.393, 11.626], [-9.75, -3.721, 13.6], [-4.18, 0.442, 13.614], [-4.176, -3.671, 13.529], [-6.955, -3.63, 13.598], [-1.402, 0.398, 13.528], [-6.962, 0.345, 13.611], [-8.343, -1.662, 13.605], [-8.359, -5.687, 13.607], [-2.792, -1.638, 13.594], [-9.737, -1.531, 15.483], [-12.476, -5.602, 15.466], [-8.35, -3.662, 16.025], [-15.363, -5.811, 15.482], [-11.133, -7.732, 16.018], [-12.547, -1.748, 15.5], [-11.047, -3.648, 15.863], [-13.835, -7.707, 15.902], [-9.751, -5.702, 15.683], [-11.232, 0.37, 15.868], [-12.512, -9.763, 15.671], [-14.006, -3.71, 15.907], [-11.129, -1.605, 17.961], [-13.911, -5.673, 17.958], [-10.102, -4.22, 18.081], [-6.595, -3.055, 18.077], [-12.878, -8.288, 18.089], [-9.381, -7.121, 18.084], [-8.793, -2.078, 17.954], [-11.574, -6.147, 17.952], [-7.902, -5.196, 17.975], [-15.307, -7.705, 17.904], [-10.683, -9.263, 17.971], [-12.519, -3.637, 17.903], [-9.272, -0.926, 20.196], [-12.055, -4.993, 20.196], [-8.345, -3.638, 20.196], [-15.764, -6.349, 20.196], [-11.127, -7.705, 20.196], [-12.982, -2.282, 20.196], [-10.664, -2.96, 20.196], [-13.446, -7.027, 20.196], [-9.736, -5.671, 20.196], [-11.591, -0.248, 20.196], [-12.518, -9.738, 20.196], [-14.373, -4.316, 20.196], [-11.127, -1.604, 22.293], [-13.909, -5.671, 22.293], [-10.2, -4.316, 22.293], [-6.49, -2.96, 22.293], [-12.982, -8.382, 22.293], [-9.272, -7.027, 22.293], [-8.809, -2.282, 22.294], [-11.591, -6.349, 22.294], [-7.881, -4.993, 22.294], [-15.3, -7.705, 22.294], [-10.664, -9.06, 22.294], [-12.518, -3.638, 22.294]]}, "notes_on_the_results": {"warnings": ["The first layer's atoms have moved sideways against one another by 0.6 Å in rms, so that layer has turned or rearranged under the rest of the film, and the results are for that structure. In PET-MAD this placing takes 2.89 J/m² to part, against a median of 2.80 for all 16."]}, "run_times": ["search of a film's placings with PET-MAD (93 atoms): 146 s on 16 vCPUs (AMD EPYC).", "r²SCAN+rVV10 relaxation of a slab, 5 runs (45 to 93 atoms): 30 to 768 s each on 16 vCPUs (AMD EPYC)."]}